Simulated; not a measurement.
{"formula": "MgCo6Ga6", "space_group": "Immm", "property": "plasma frequency and Fermi velocity", "method": {"name": "r²SCAN", "program": "The DFT code and BoltzTraP2 26.3.1", "known_error": "In our tests on 28 metals, its plasma frequencies missed the measured ones by 13% in the median and were mostly too high, most of all in the magnets Fe and FeSn, at 1.7 and 2.6 times the measured."}, "notes": ["BoltzTraP2 interpolated the bands from 1408 irreducible k-points. The sums over the Fermi surface are at 300 K, without spin–orbit coupling. The plasma frequency is Drude's, unscreened. All electrons are taken to have one mean free path λ, which isn't calculated. Correlations that make electrons heavier are left out.", "These are the figures of the magnetic order that is given, and can change much with that order.", "The remaining notes are on the crystal's structure and ground state.", "r²SCAN puts the magnetic metals Cr, Fe and Co too low in energy beside many of their compounds, so one that has been made can seem unstable, most of all where that element is among its competing phases.", "r²SCAN can give a metal moments that are too large, or that the real one lacks, and can choose the wrong order."], "values": {"plasma_frequency_eV": 4.28, "rms_fermi_velocity_1e5_m_per_s": 4.64, "resistivity_times_mean_free_path_1e-16_ohm_m2": 14.4, "lowest_plasma_frequency_eV": 3.53, "highest_plasma_frequency_eV": 5.21, "resistivity_times_mean_free_path_along_best_axis_1e-16_ohm_m2": 9.68, "resistivity_times_mean_free_path_along_worst_axis_1e-16_ohm_m2": 20.6, "spin_polarisation_of_current_percent": 24}, "structure": {"cell": {"a": 4.925, "b": 8.3, "c": 8.504}, "sites": [["Mg", "2a", 0, 0, 0], ["Co", "4h", 0, 0.2587, 0.5], ["Co", "8k", 0.25, 0.25, 0.25], ["Ga", "4g", 0, 0.3406, 0], ["Ga", "4i", 0, 0, 0.3425], ["Ga", "4j", 0.5, 0, 0.1802]], "relaxed_in": "r²SCAN", "starting_structure": "a calculated one from the Alexandria database"}, "ground_state": {"method": "r²SCAN", "program": "dft", "energy_above_hull_meV_per_atom": 29, "magnetic_order": "ferromagnetic"}, "notes_on_the_results": {"notes": ["The plasma frequency is 5.21 eV along b, 3.91 along a and 3.53 along c, with a root mean square of 4.28.", "The resistivity times λ is 9.68 × 10⁻¹⁶ Ω m² along b, 17.9 along a and 20.6 along c, with a harmonic mean of 14.4.", "The mean plasma frequency is 3.37 eV for the majority spin and 2.63 eV for the minority spin, which add in squares. In these sums the two spins have 0.12 and 0.31 states per eV and atom, with root-mean-square velocities of 6.83 and 3.38 × 10⁵ m/s. With one relaxation time, the current's spin polarisation is 24%, in favour of the majority spin."]}, "run_times": {"this_property": ["r²SCAN single point with band energies, 10 runs (13 atoms, 576 k-points, spin-polarised): from 45 s (bands at 89 k-points) to 91 s (bands at 469 k-points) on 16 vCPUs (Intel Xeon), summing to 11 min.", "BoltzTraP2, band interpolation and Boltzmann transport, 4 runs (13 atoms): from 9 s (13 bands, 89 irreducible k-points) to 19 s (15 bands, 1,408 irreducible k-points) on 4 vCPUs (AMD EPYC), summing to 52 s.", "Together these used 3.1 vCPU-hours."]}}